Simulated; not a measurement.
{"material": "amorphous Sb₃₃Ge₂₇S₄₀", "family": "selector and phase-change alloys", "design": {"base": "Sb", "second": "Ge", "second_percent": 27, "third": "S", "third_percent": 40, "fourth": null, "fourth_percent": 0}, "nominal_atomic_percent": {"Ge": 27.0, "S": 40.0, "Sb": 33.0}, "method": "One cell of this glass, which learned potentials quenched from the melt and DFT then relaxed. One cell's values scatter about the glass's. The melts were cooled under a load, which was chosen to bring six trial glasses near their measured densities. So fast a quench leaves more disorder than a real glass has, and the composition may really crystallise or unmix. VASP then calculated the cells in r²SCAN+rVV10 at one k-point, without spin. A cell counts as relaxed if no force is over 0.15 eV/Å. A learned potential proposes how the ions follow a strain or a field, and directions in which it slides are pinned. That can leave one cell's modulus a fifth too high. The moduli are Voigt's averages, an upper bound. Neighbours are counted within 0.4 Å of the sum of their covalent radii but not across four-membered rings, and their means are over the atoms. The mean bond length averages each kind of bond's median. The formation energy is from the elements' crystals and molecules, whose runs had their own cutoff and k-meshes, with no correction. The electrons' responses are plain r²SCAN's. The spectrum is of independent electrons on a finer mesh, with the empty bands raised by HSE06's shift. Tauc's line is fitted where α is 100,000 to 400,000 per cm. The index is at 1550 nm, from that spectrum alone. The index leaves out the defects' absorption, below the Tauc gap or under 0.25 eV in r²SCAN. A nearly gapless cell's index can be a fifth from the others'.", "check_against_measurements": {"summary": "Against measurements on chalcogenide films and glasses, this method's mean error, and its root-mean-square error in a change, were: density 3% low and 4% (32 cases, and 1 with no value); Young's modulus 14% low and 20% (32 cases); index 7% high and 11% (18 cases); dielectric constant κ 4% high and 24% (8 cases, and 2 with no value); Tauc gap 22% low and 29% (27 cases). Over amorphous materials of all sorts, they were 1% high and 2% for 50 bond lengths, and 1% high and 13% for 53 coordination numbers. Between like materials the Tauc gap did no better than predicting no change. There were too few cases to judge dielectric constant κ. No formation energy or thermal conductivity was compared.", "properties": {"density": {"bar": "met", "least_change_taken_as_resolved": "10%"}, "Young's modulus": {"bar": "missed, with an error in a change of 20%, against a bar of 13% and 44% for predicting no change", "least_change_taken_as_resolved": "22%"}, "refractive index": {"bar": "missed, with an error in a change of 11%, against a bar of 3.5% and 22% for predicting no change", "least_change_taken_as_resolved": "13%"}, "mean bond length": {"bar": "missed, with an error in a change of 2.7% among films, against a bar of 2% and 22% for predicting no change", "least_change_taken_as_resolved": "4%"}, "mean coordination number": {"bar": "missed, with an error in a change of 13% (15% among films), against a bar of 10% and 69% for predicting no change", "least_change_taken_as_resolved": "17%"}}, "failed": {"Tauc gap, between like materials": "an error in a change of 29%, against a bar of 9% and 24% for predicting no change"}}, "atoms_in_the_cell": {"Ge": 26, "S": 39, "Sb": 32}, "density_g_per_cm3": 4.455, "youngs_modulus_gpa": 30.801, "mean_coordination": 2.928, "mean_bond_length_angstrom": 2.518, "formation_energy_ev_per_atom": -0.098, "bulk_modulus_gpa": 20.803, "shear_modulus_gpa": 12.289, "failures": [], "structure_from_the_learned_potential": {"cubic_cell_side_angstrom": 13.771, "positions_angstrom": {"Ge": [[4.745, 9.409, 6.265], [7.282, 3.223, 2.818], [0.589, 4.421, 5.475], [6.386, 8.598, 9.253], [9.232, 13.106, 5.971], [11.31, 5.682, 5.446], [5.902, 6.852, 4.413], [4.619, 13.36, 1.071], [6.419, 3.282, 6.166], [7.486, 11.491, 8.54], [12.621, 12.745, 6.935], [10.814, 5.343, 9.128], [0.386, 1.605, 2.339], [3.922, 3.222, 1.225], [11.35, 12.1, 3.775], [4.645, 2.22, 7.585], [8.006, 6.646, 3.071], [2.435, 3.102, 8.204], [3.574, 10.093, 2.977], [3.616, 7.746, 3.895], [11.528, 2.044, 5.237], [9.976, 1.455, 7.033], [2.257, 13.525, 7.624], [9.322, 4.797, 11.917], [10.683, 11.492, 11.017], [1.498, 9.021, 11.215]], "S": [[10.894, 11.438, 6.142], [2.582, 7.838, 9.606], [1.001, 1.597, 7.349], [13.483, 11.756, 13.329], [9.651, 7.835, 4.079], [10.437, 13.077, 0.663], [13.493, 6.718, 5.396], [5.165, 5.005, 5.544], [7.204, 4.098, 11.75], [12.982, 0.251, 5.055], [5.706, 4.503, 1.915], [5.469, 12.205, 11.825], [4.255, 0.19, 6.673], [5.761, 8.499, 11.41], [9.694, 12.798, 9.397], [10.66, 7.086, 7.359], [8.153, 1.962, 1.225], [12.373, 3.777, 6.697], [13.72, 2.461, 10.713], [5.336, 1.98, 9.753], [8.371, 9.329, 8.695], [4.34, 11.115, 4.929], [3.048, 7.987, 6.087], [9.605, 13.64, 3.839], [5.795, 6.567, 8.61], [4.735, 1.569, 13.685], [10.097, 5.027, 0.211], [8.806, 4.589, 3.674], [6.671, 8.381, 5.879], [9.617, 6.603, 10.694], [2.686, 13.415, 9.857], [2.015, 5.005, 7.157], [10.438, 3.139, 10.923], [0.297, 2.468, 0.26], [7.4, 11.956, 6.248], [12.026, 10.104, 9.834], [6.614, 1.823, 4.428], [3.405, 13.649, 2.99], [4.98, 10.209, 8.375]], "Sb": [[8.014, 2.287, 10.287], [10.196, 8.811, 0.392], [12.978, 7.94, 7.569], [7.62, 7.512, 0.556], [11.647, 0.548, 8.913], [0.856, 10.6, 3.372], [9.411, 9.976, 2.898], [13.064, 7.647, 11.779], [13.527, 5.916, 9.542], [0.326, 5.402, 13.318], [13.467, 6.556, 2.112], [4.423, 6.565, 10.656], [2.262, 5.668, 2.969], [3.137, 5.647, 0.227], [2.77, 2.293, 3.479], [1.62, 1.363, 12.171], [12.1, 3.312, 2.964], [1.139, 12.769, 1.55], [0.254, 9.143, 0.999], [0.444, 11.309, 10.064], [8.234, 12.925, 13.169], [8.668, 10.26, 12.19], [10.468, 2.564, 0.613], [8.639, 3.679, 7.755], [1.012, 11.2, 7.153], [6.547, 9.704, 2.267], [6.991, 12.54, 1.923], [2.905, 9.275, 13.522], [5.172, 13.174, 9.631], [3.122, 12.167, 12.996], [11.922, 13.404, 12.516], [1.981, 3.831, 10.764]]}}, "structure_relaxed_by_dft": {"cubic_cell_side_angstrom": 13.79, "positions_angstrom": {"Ge": [[4.839, 9.424, 6.217], [7.245, 3.214, 2.732], [0.749, 4.51, 5.593], [6.498, 8.596, 9.227], [9.313, 13.144, 5.876], [11.4, 5.628, 5.548], [5.892, 6.784, 4.393], [4.545, 13.31, 1.044], [6.509, 3.232, 6.067], [7.55, 11.497, 8.506], [12.682, 12.787, 6.932], [10.847, 5.233, 9.207], [0.41, 1.55, 2.297], [3.897, 3.194, 1.157], [11.323, 11.694, 3.763], [4.738, 2.198, 7.522], [8.006, 6.604, 3.065], [2.563, 3.111, 8.227], [3.519, 10.159, 2.985], [3.598, 7.742, 3.862], [11.741, 2.098, 5.31], [10.023, 1.501, 6.947], [2.3, 13.56, 7.613], [9.293, 4.826, 12.021], [10.729, 11.567, 10.993], [1.435, 9.091, 11.345]], "S": [[10.931, 11.453, 6.196], [2.606, 8.133, 9.658], [1.073, 1.63, 7.391], [13.046, 11.59, 13.77], [9.737, 7.767, 3.968], [10.27, 13.495, 0.294], [13.562, 6.764, 5.487], [5.152, 4.955, 5.539], [7.19, 4.068, 11.727], [13.117, 0.273, 5.097], [5.717, 4.504, 1.747], [5.387, 12.235, 11.828], [4.286, 0.156, 6.638], [5.881, 8.603, 11.384], [9.709, 12.946, 9.435], [10.721, 6.987, 7.414], [8.207, 1.913, 1.216], [12.548, 3.753, 6.799], [0.018, 2.572, 10.663], [5.42, 1.937, 9.729], [8.486, 9.309, 8.64], [4.448, 11.148, 4.906], [3.1, 8.031, 6.08], [9.805, 13.502, 3.734], [5.717, 6.615, 8.617], [4.605, 1.496, 13.643], [9.981, 5.14, 0.319], [8.754, 4.544, 3.692], [6.732, 8.337, 5.827], [9.606, 6.572, 10.714], [2.733, 13.4, 9.838], [2.105, 5.108, 7.344], [10.458, 3.081, 11.226], [0.245, 2.429, 0.235], [7.439, 12.062, 6.224], [12.044, 10.243, 9.718], [6.505, 1.771, 4.263], [3.392, 13.596, 2.976], [5.133, 10.258, 8.323]], "Sb": [[8.119, 2.302, 10.28], [10.068, 9.0, 0.468], [13.041, 7.894, 7.71], [7.549, 7.531, 0.575], [11.689, 0.61, 8.861], [0.791, 10.644, 3.543], [9.195, 9.992, 3.046], [12.939, 7.788, 11.876], [13.522, 5.922, 9.734], [0.129, 5.492, 13.336], [13.433, 6.466, 2.265], [4.389, 6.748, 10.702], [2.277, 5.581, 2.986], [2.985, 5.624, 0.171], [2.807, 2.23, 3.441], [1.563, 1.349, 12.151], [12.237, 3.269, 2.981], [0.994, 12.668, 1.55], [0.286, 9.059, 1.192], [0.434, 11.398, 10.155], [7.98, 13.068, 12.915], [8.655, 10.394, 12.157], [10.504, 2.615, 0.603], [8.736, 3.746, 7.709], [1.022, 11.217, 7.258], [6.341, 9.735, 2.244], [6.983, 12.544, 1.774], [2.937, 9.181, 13.619], [5.21, 13.177, 9.612], [2.979, 12.03, 13.101], [12.093, 13.405, 12.44], [2.142, 3.795, 10.784]]}}, "run_times": ["melt and quench on a learned NEP in LAMMPS, and an anneal on PET-MAD-S 1.6, 6 runs (97 to 103 atoms): 857 to 1,533 s each on 4 vCPUs (AMD EPYC).", "r²SCAN+rVV10 relaxation in VASP, 6 runs (97 to 103 atoms): 430 to 1,184 s each on 16 vCPUs (AMD EPYC, Intel Xeon).", "r²SCAN response to a field in VASP, with no result: 8,268 s on 16 vCPUs (AMD EPYC).", "r²SCAN+rVV10 elastic constants in VASP, 6 runs (97 to 103 atoms): 626 to 1,091 s each on 16 vCPUs (AMD EPYC, Intel Xeon).", "HSE06 levels in VASP, 4 runs (97 to 103 atoms): 187 to 230 s each on 16 vCPUs (AMD EPYC).", "r²SCAN optical spectrum in VASP, 4 runs (97 to 103 atoms): 399 to 1,127 s each on 16 vCPUs (AMD EPYC, Intel Xeon).", "r²SCAN response to a field in VASP, 3 runs (97 to 103 atoms): 1,870 to 4,198 s each on 16 vCPUs (AMD EPYC, Intel Xeon).", "r²SCAN+rVV10 force constants in VASP, 3 runs (97 to 103 atoms): 432 to 585 s each on 16 vCPUs (AMD EPYC, Intel Xeon)."]}